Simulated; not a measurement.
{"formula": "YbCd4O(BO3)3", "space_group": "Cm", "property": "refractive index and optical absorption", "method": {"name": "r²SCAN by independent particles, moved to HSE06's gap, without excitons, local fields, phonons or spin–orbit coupling", "program": "dft", "known_error": "We have no test on compounds of ytterbium, and in our tests on 54 other crystals with direct gaps over 1.2 eV, it missed the refractive index measured below the gap by 3% on average."}, "notes": ["Spin–orbit coupling, which is left out, splits a partly filled f shell, and may change the gap and this spectrum markedly.", "The onsets share the error of HSE06's gap. We have no test on such magnets, and in our tests on 44 magnetic insulators of 3d metals HSE06 missed the measured gap by 0.7 eV on average.", "Coordinates of k are in the reciprocal axes of the conventional cell.", "The remaining notes are on the crystal's structure and ground state.", "r²SCAN binds trivalent Yb too weakly, by about 0.6 eV for each Yb atom beyond its usual error, and divalent YbCl₂ by 0.4, in our tests against measurement. It also puts Yb's filled 4f levels too high, which narrows the gap of a compound of divalent Yb or closes it.", "Beside the open 4f shell of trivalent Ce, Eu or Yb, the gap in r²SCAN usually opens at the 4f levels, and was 4 to 8 times too narrow in our tests on five oxides.", "r²SCAN can choose the wrong magnetic order, or give one to a crystal that really has none."], "caution": "Some of these results are doubtful; see the notes after them.", "structure": {"cell": {"a": 7.906, "b": 15.739, "c": 3.457, "beta": 99.87}, "sites": [["Yb", "2a", 0.0018, 0, -0.0031], ["Cd", "4b", 0.14, 0.3886, 0.3328], ["Cd", "4b", 0.2597, 0.1842, 0.6303], ["B", "2a", 0.3664, 0, 0.7036], ["B", "4b", 0.4497, 0.3046, 0.083], ["O", "2a", 0.1915, 0, 0.5821], ["O", "2a", 0.8273, 0, 0.4238], ["O", "4b", 0.0851, 0.14, 0.0646], ["O", "4b", 0.2875, 0.3236, 0.8879], ["O", "4b", 0.4531, 0.0761, 0.7637], ["O", "4b", 0.4759, 0.2328, 0.3088]], "relaxed_in": "r²SCAN", "starting_structure": "a measured one from the Crystallography Open Database"}, "values": {"refractive_index_at_long_wavelengths": 1.77, "electronic_permittivity": 3.12, "refractive_index_at_589_nm": 1.79, "refractive_index_at_589_nm_by_polarisation": {"at 12° from c": 1.77, "along b": 1.78, "at 22° from a": 1.81}, "birefringence_at_long_wavelengths": 0.043, "birefringence_at_589_nm": 0.044, "abbe_number": 57, "onset_of_direct_absorption_at_1_per_μm_eV": 3.93, "onset_above_band_gap_eV": 0.19, "onset_of_direct_absorption_at_10_per_μm_eV": 7.33, "direct_absorption_at_589_nm_per_μm": 0, "efficiency_of_an_ideal_solar_cell_0.5_μm_thick_by_direct_absorption_percent": 0.1}, "ground_state": {"method": "r²SCAN", "program": "dft", "energy_above_hull_meV_per_atom": 5, "magnetic_order": "ferromagnetic", "kind_of_order_is_decided_in_this_method": false}, "notes_on_the_results": {"notes": ["The shift to HSE06's gap, of 3.01 eV, is probably set by d or f levels. It would then be false for the other transitions, and this spectrum far from the real one.", "Every transition is moved up by 3.01 eV, which makes the least direct gap 3.88 eV, as in HSE06. The band gap in HSE06 is 3.74 eV, and without a phonon or the flip of a spin nothing is absorbed between the two.", "The transition across r²SCAN's least direct gap, at the zone-boundary point k = (0.5, 0.5, 0), is forbidden or nearly so: its Kane energy 2|p|²/m is under 0.01 eV. No transition at that point up to 3.0 eV higher has a mean Kane energy of 1 eV.", "Some polarisation reaches 1 per μm at 3.88 eV, and at 4.00 eV all of them do, a spread of 0.11 eV. The first polarisation lies perpendicular to the ab plane and the last perpendicular to the bc plane, 82° apart.", "Up to 11 eV, the mean ε₂, smoothed, has a peak of 0.25 at 4.2 eV.", "The shift exceeds the gap that it corrects, so the strength of the absorption near the edge is uncertain. Where that absorption is strong, the index is uncertain too, even at long wavelengths. In a magnet one shift for all transitions is crude, and those within an ion's own shell, which colour many such crystals, are missing. r²SCAN misplaces the f levels of Yb, so the transitions from or to them are unreliable.", "The remaining notes are on the crystal's structure and ground state.", "The magnetic order is undecided, since the lowest states are too close to rank with confidence."]}, "run_times": {"this_property": ["HSE06 single point with band energies (18 atoms, 45 k-points, bands at 8 k-points, spin-polarised): 10 min on 16 vCPUs (AMD EPYC).", "r²SCAN single point with independent-particle optics, 2 runs (18 atoms, 192 k-points, spin-polarised): 2.4 min (1 k-point for the optics, 28 empty bands) and 14 min (54 empty bands) on 16 vCPUs (AMD EPYC).", "Together these used 7.1 vCPU-hours."]}}